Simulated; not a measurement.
{"title": "F₂ breaking its F–F bond, on bare β-Si₃N₄(0001)", "sort": "an etchant's dissociation", "process": "chemical etching, by neutral molecules or atoms in a vacuum, with no ions, light or solvent", "equation": "the surface + F₂(g) → 2 F (each on 1 Si)", "notation": "A star marks an atom that is bound to the rest of the solid, a dot a dangling bond, and (g) one molecule or atom in the gas.", "surface": "bare β-Si₃N₄(0001).", "molecules": ["F₂, fluorine"], "series": [{"series": "A molecule breaks one of its bonds on a bare surface (the surface: bare β-Si₃N₄(0001))", "what_changes": "the etchant", "here": "F₂"}, {"series": "A molecule breaks one of its bonds on a bare surface (the etchant: F₂)", "what_changes": "the surface and its site", "here": "bare β-Si₃N₄(0001)"}], "method": {"slab": "The slab was cut from the bulk crystal, with five atomic planes. Its lowest layers are held at the bulk's places, and their cut bonds are capped with H. Its top was annealed with the learned potential PET-MAD-S 1.6, and r²SCAN+rVV10 then chose among several forms. For this record DFT relaxed all but the 60 held atoms of the slab's 123 (Si₄₅N₆₀H₁₈), in a periodic cell of 13.16 by 13.16 Å at 120° (1.50 nm²) that is 22.5 Å high. The cell's sides and the held atoms' places were set beforehand, with our DFT code, another plane-wave PAW code.", "dft": "Plane-wave PAW DFT in VASP 6.6.1, with a cutoff of 500 eV, the Γ point alone, Gaussian smearing of 0.01 eV and a dipole correction. Each gas is one molecule in a box, at the same cutoff. The PAW datasets are VASP's F_GW_new, H_GW, N_GW_new and Si, whose projectors are applied in real space on slabs. Structures were converged on r²SCAN+rVV10's own forces, to 0.03 eV/Å unless a doubt says otherwise, by our optimiser, in which a learned potential only chooses the next point. Each energy is then a single point from a fresh start, with its total moment held at a whole number. Where a closed shell on a slab had orbitals that polarise easily, or a narrow gap, a start with opposed moments was tried too, and a triplet if that won, if the gap was narrow or, in r²SCAN+rVV10, if one atom had filled and empty levels close together. A molecule with a small gap was tried at other total moments. Other methods began from r²SCAN+rVV10's moments, and on a slab kept an open shell's total. The lowest state is given, and that search can miss a lower one. The values in HSE06-D3(BJ), rev-vdW-DF2 and RPBE are such single points on r²SCAN+rVV10's structures, and not those methods' own minima or saddles. RPBE has no dispersion term, so can put a state that dispersion binds, as it does a large adsorbed molecule, far too high. Short launches in RPBE start each run, seed its spins, and print the charges of r²SCAN+rVV10's orbitals, which they then hold still. Their energies and forces, of which VASP can warn, aren't used. HSE06's exact exchange is on VASP's coarser grid (PRECFOCK = Fast), which by an estimate puts about 1% of such cases off by 0.02 to 0.05 eV, or over 10% of a small value.", "search": "Paths were searched with the potential PET-MAD (PET-MAD-S 1.6, learned from r²SCAN without spin), with D3(BJ) added. From 8 choices of reacting atoms it relaxed 80 poses with the bonds half made, tried to climb from 16 of them to saddles, and drove the bonds from 10 other starts, and found 10 paths, repeats included. One of the lowest paths was then tried in DFT. A lower path, or another reaction altogether, may exist. Any barrier between the gas and the path's start wasn't searched for in DFT. Beside those counts, a second search from 40 new starts, with another learned potential, offered DFT no further path. The lowest product was sought from poses of the whole gas, and then by 206 relaxations in another learned potential, with the fragments set down at random sites or as in like cases' products. DFT relaxed 2 of the forms that those searches gave. The times that are listed leave out those searches' runs on the potentials.", "zero_point_terms": "They are harmonic, from the vibrations of 9 atoms at and around the reacting bonds, with all the others held. DFT's are from central differences of 0.03 Å, which soften the turning of an X–H, so that a free H₂'s or HF's reads up to about 200i cm⁻¹. "}, "known_errors": ["This sort of step hasn't been checked against measurements. Where 17 saddles from the same search were set against experiments, mostly for small molecules on silicon and metals, r²SCAN+rVV10's energy from the gas was off by 0.38 eV on average (70% of their mean size), and too low in 16. These checks, and any counts of repeated searches, are from calculations in our DFT code, another code. The quickest 26 of 28 steps that were searched afresh in both codes had the same sort of outcome, though in one a search found only a part of the path. Their r²SCAN+rVV10 barriers and other energies differed by a mean 0.018 eV (under 2%), and by at most 0.05 eV but for two reaction energies (0.13 and 0.28 eV), whose searches probably found different products. The other 2 weren't compared.", "In a random 44 steps with a whole barrier, a harder search from another seed moved that by a mean 0.04 eV (3%), and lowered no highest saddle by over 0.05 eV, but in two it found only a barrier 0.3 or 0.5 eV (5 or 48%) higher. Of eight with a partial or stray path, it lowered one by 1.05 eV (75% of those barriers' mean). Of 11 with no barrier, it gave a saddle in one. ", "Energies are electronic ones, extrapolated to no smearing, with no zero-point, thermal or entropy terms and no spin–orbit coupling. They hold for this slab and coverage, and the slab's size wasn't varied for this case."], "doubts": ["This is the cleaved face, whose threefold Si and twofold N atoms have states in the gap. The crystal's own narrow channels run straight through the slab, to its held back."], "reacting_bonds": {"mechanism_searched": "One F–F bond parts. The halves were drawn towards open atoms of the surface, but are free to end anywhere, or to part further.", "site_and_mechanism": "with F drawn to Si and F to N", "bonds_to_break": ["F124–F125"], "pairs_that_the_search_drew_together": ["Si85–F124", "N103–F125"]}, "outcome": "No barrier was found along this path. DFT followed it downhill to the reacted state. It starts 0.09 eV below the reactants apart, with the gas's nearest atom 3.3 Å from one of the surface's.", "values": [{"quantity": "barrier from the path's start to its end", "definition": "No saddle was found, in r²SCAN+rVV10. The other methods didn't test that.", "eV": {"r²SCAN+rVV10": 0.0}}, {"quantity": "reaction energy", "definition": "The energy of the path's end less that of the reactants apart. It's negative where the step releases energy. The product is the minimum in which this path ends, and may not be the lowest.", "eV": {"r²SCAN+rVV10": -9.04, "HSE06-D3(BJ)": -8.56, "rev-vdW-DF2": -8.38, "RPBE": -7.89}, "agreement": "The slab's 3 methods with dispersion agree on the sign, and span 0.66 eV, or 7% of r²SCAN+rVV10's value. RPBE, without dispersion, has the same sign as r²SCAN+rVV10.", "zero_point_term_to_add_eV": {"r²SCAN+rVV10": 0.07}}], "notes": ["A separate search over sites and conformers found no product of this equation alone that lies more than 0.05 eV below this path's."], "states": {"about": "All of these are r²SCAN+rVV10's, unless a key names another method. An atom's number is its place in the cell, and a bonded neighbour is any atom within about 1.3 times the sum of the covalent radii, which at a saddle can be a mere contact. Energies count from the surface before the step, with any arriving gas far away. An atom's moment is that within its Voronoi cell. A slab's gap and edges are those of the whole thin slab at its k-points, surface states and underside included, so they aren't the material's own. Where a molecule has no bound empty level, its LUMO is a state of its box. The dipole is the whole cell's, and is positive where its positive end is on top. Bader's charges are from VASP's smooth valence density, in basins that critic2 found, and in tests lay up to 0.23 e from those of our DFT code (about 6% of Si's, and 10% of H's). ", "in_order": [{"state": "the surface before the step", "is": "a minimum", "bonded_neighbours_Å": {"Si85": "N99 1.60, N79 1.70, N94 1.74", "N103": "Si93 1.60, Si67 1.68"}, "bader_charges_e": {"Si85": 2.91, "N103": -2.15}, "gap_eV": {"r²SCAN+rVV10": 2.87, "HSE06-D3(BJ)": 3.77}, "band_edges_from_the_vacuum_eV": {"r²SCAN+rVV10": {"highest_filled": -6.21, "lowest_empty": -3.33}, "HSE06-D3(BJ)": {"highest_filled": -6.76, "lowest_empty": -2.99}}, "dipole_e_Å": -1.15}, {"state": "the arriving gas", "is": "a molecule of F₂", "lengths_Å": {"F124–F125": 1.4}, "bonded_neighbours_Å": {"F124": "F125 1.40", "F125": "F124 1.40"}, "bader_charges_e": {"F124": 0.0, "F125": 0.0}, "homo_lumo_gap_eV": {"r²SCAN+rVV10": 4.66, "HSE06-D3(BJ)": 7.13}}, {"state": "the path's start", "is": "no minimum, but the point from which DFT's free relaxation began, as the potential's search placed it", "energy_eV": -0.09, "lengths_Å": {"F124–F125": 1.4, "Si85–F124": 3.4, "N103–F125": 3.29}}, {"state": "the path's end", "is": "a minimum", "energy_eV": -9.04, "lengths_Å": {"F124–F125": 4.17, "Si85–F124": 1.57, "N103–F125": 5.07}, "bonded_neighbours_Å": {"Si85": "F124 1.57, N99 1.68, N79 1.74, N94 1.77", "N103": "Si93 1.59, Si67 1.68", "F124": "Si85 1.57", "F125": "Si89 1.57"}, "bader_charges_e": {"Si85": 3.14, "N103": -2.12, "F124": -0.84, "F125": -0.84, "sum over the atoms from the gas": -1.68}, "moments_muB": {"cell": 0.0, "N99": 0.71, "N101": -0.66}, "gap_eV": {"r²SCAN+rVV10": 0.46, "HSE06-D3(BJ)": 1.21}, "dipole_e_Å": -1.46, "other_bonds_since_the_reactants": "Si89–F125 formed"}]}, "structures": {"about": "Positions in Å of the reacting groups and the atoms that hold them, with the vacuum along +z. The minima and saddles are r²SCAN+rVV10's. The slab is periodic in its plane, so two bonded atoms may be printed a cell apart.", "the path's start": "Si67 2.67 -0.18 11.64; N79 2.02 1.44 11.55; Si85 1.33 2.35 12.80; Si89 -2.71 -0.03 12.79; Si93 1.38 -2.33 12.79; N94 2.19 3.79 13.26; N99 -0.25 2.38 13.04; N103 2.19 -0.97 13.04; F124 1.95 0.97 15.85; F125 1.83 -0.36 16.25", "the path's end": "Si67 2.68 -0.20 11.64; N79 1.98 1.40 11.60; Si85 1.51 2.22 13.06; Si89 -2.63 0.17 13.07; Si93 1.37 -2.38 12.79; N94 2.21 3.84 13.24; N99 -0.16 2.38 12.93; N103 2.25 -1.07 13.00; F124 1.95 1.43 14.34; F125 -2.19 0.97 14.35"}, "run_times": ["search for the step's paths with the learned potential PET-MAD and D3(BJ) (125 atoms): 1,077 s on 16 vCPUs (AMD EPYC).", "starts for a second search with the learned potential PET-MAD and D3(BJ) (125 atoms): 555 s on 8 vCPUs (AMD EPYC).", "searches for saddles and their ends with a learned potential, and not DFT (125 atoms): 15 s on one shared H100.", "r²SCAN+rVV10 relaxation in VASP, with the learned potential PET-MAD choosing the steps (123 atoms): 461 s on 16 vCPUs (AMD EPYC).", "r²SCAN+rVV10 single point in VASP, after a rough start in RPBE, 9 runs (123 to 125 atoms): 311 to 2,916 s each on 32 vCPUs (AMD EPYC, Intel Xeon).", "r²SCAN+rVV10 relaxation of a molecule in VASP, with the learned potential PET-MAD choosing the steps (2 atoms): 123 s on 8 vCPUs (AMD EPYC).", "r²SCAN+rVV10 single point of a molecule in VASP, after a rough start in RPBE (2 atoms): 95 s on 8 vCPUs (AMD EPYC).", "r²SCAN+rVV10 search for saddles and their ends in VASP, with the learned potential PET-MAD choosing the steps, 2 runs (125 atoms): 9,580 to 20,665 s each on 32 vCPUs (AMD EPYC).", "r²SCAN+rVV10 relaxation in VASP, with the learned potential PET-MAD choosing the steps, 4 runs (125 atoms): 607 to 1,609 s each on 32 vCPUs (AMD EPYC, Intel Xeon).", "rev-vdW-DF2 single point of a molecule in VASP, after a rough start in RPBE (2 atoms): 82 s on 8 vCPUs (AMD EPYC).", "RPBE single point of a molecule in VASP, after a rough start in RPBE (2 atoms): 48 s on 8 vCPUs (AMD EPYC).", "HSE06-D3(BJ) single point of a molecule in VASP, after a rough start in RPBE (2 atoms): 30 s on 8 vCPUs (AMD EPYC).", "rev-vdW-DF2 single point in VASP, after a rough start in RPBE, 2 runs (123 to 125 atoms): 168 to 508 s each on 16 vCPUs (AMD EPYC, Intel Xeon).", "RPBE single point in VASP, after a rough start in RPBE, 2 runs (123 to 125 atoms): 141 to 317 s each on 16 vCPUs (AMD EPYC, Intel Xeon).", "HSE06-D3(BJ) single point in VASP, after a rough start in RPBE, 2 runs (123 to 125 atoms): 593 to 958 s each on 32 vCPUs (AMD EPYC).", "r²SCAN+rVV10 force constants by finite differences in VASP, 2 runs (123 to 125 atoms): 2,104 to 10,690 s each on 32 vCPUs (AMD EPYC).", "r²SCAN+rVV10 force constants by finite differences in VASP (2 atoms): 323 s on 8 vCPUs (AMD EPYC)."]}